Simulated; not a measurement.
{"formula": "CoMn2S4", "space_group": "C2/m", "property": "phonon spectrum", "method": {"name": "harmonic phonons by finite displacements in r²SCAN", "program": "The DFT code for the forces and phonopy 4.13 for the interpolation, with our own scripts for the force constants and sums", "known_error": "In our tests on crystals that r²SCAN makes magnetic metals, the highest optical frequency at Γ, without any longitudinal shift, was typically 4% from the measured one and at worst 19% (12 crystals), but it gave a stable ferromagnet (hcp Co) a large imaginary mode in two programs."}, "notes": ["The force constants are from frozen waves at 6 distinct wavevectors, on a superlattice that is at least 6 Å across.", "The electrons are smeared by 0.15 eV, which weakens any anomaly that comes from the Fermi surface.", "The sums over the modes are given whether or not the crystal survives to each temperature, and leave out anharmonicity, thermal expansion, the electrons' part and the spins' part.", "The forces are those of its calculated ferrimagnetic order at 0 K.", "The k-points can move a metal's low modes far: in our tests a denser mesh raised one by half in one metal, and made a large imaginary one real in another.", "An instability that the Fermi surface causes between the calculated wavevectors could be missed, as could a weak one to a uniform strain.", "The Debye temperature is that of a Debye spectrum with the same mean frequency, and can lie far from the usual one, which rests on the sound waves.", "Wavevectors q are in the reciprocal axes of the conventional cell.", "The remaining notes are on the crystal's structure and ground state.", "Without a U, r²SCAN can turn an insulating sulfide or selenide with moments into a metal, as r²SCAN did GaV₄S₈ in our tests, though most such metals had no gap in HSE06 either.", "r²SCAN can give a metal moments that are too large, or that the real one lacks, and can choose the wrong order."], "caution": "Some of these results are doubtful; see the notes after them.", "structure": {"cell": {"a": 12.476, "b": 3.492, "c": 5.97, "beta": 117.71}, "sites": [["Co", "2a", 0, 0, 0], ["Mn", "4i", 0.2637, 0, 0.2789], ["S", "4i", 0.1191, 0, 0.4411], ["S", "4i", 0.3689, 0, 0.0264]], "relaxed_in": "r²SCAN", "starting_structure": "a calculated one from the Alexandria database"}, "values": {"has_imaginary_modes": false, "highest_frequency_cm-1": 340, "optical_frequencies_at_gamma_cm-1": [91, 115, 117, 138, 145, 165, 177, 189, 206, 217, 252, 254, 263, 271, 279, 307, 316, 340], "frequencies_at_zone_boundary_cm-1": {"q = (1, 0, 1/2)": [64, 64, 82, 89, 110, 113, 114, 141, 146, 164, 219, 219, 237, 248, 250, 261, 261, 270, 297, 309, 326], "q = (1, 0, 0)": [66, 75, 78, 89, 94, 121, 129, 140, 157, 186, 197, 216, 228, 229, 246, 268, 273, 277, 308, 321, 326], "q = (0, 0, 1/2)": [69, 71, 78, 94, 119, 125, 128, 144, 160, 180, 195, 199, 222, 236, 240, 266, 266, 272, 287, 327, 333], "q = (1/2, 1/2, 1/2)": [88, 106, 120, 128, 135, 145, 152, 168, 180, 189, 191, 195, 222, 241, 260, 266, 288, 301, 302, 320, 323], "q = (1/2, 1/2, 0)": [92, 105, 116, 121, 140, 154, 159, 160, 177, 179, 196, 206, 235, 247, 253, 271, 282, 284, 303, 316, 316]}, "dispersion_cm-1": {"(ζ, 0, 0)": {"ζ = 0": [0, 0, 0, 91, 115, 117, 138, 145, 165, 177, 189, 206, 217, 252, 254, 263, 271, 279, 307, 316, 340], "ζ = 1/4*": [23, 24, 31, 91, 110, 119, 137, 148, 160, 177, 195, 205, 219, 252, 255, 261, 272, 275, 307, 316, 339], "ζ = 1/2*": [44, 45, 60, 90, 102, 121, 135, 151, 152, 177, 205, 205, 223, 248, 254, 259, 270, 276, 307, 317, 335], "ζ = 3/4*": [59, 63, 81, 88, 94, 121, 131, 143, 156, 181, 202, 213, 226, 237, 247, 264, 271, 277, 307, 319, 329], "ζ = 1": [66, 75, 78, 89, 94, 121, 129, 140, 157, 186, 197, 216, 228, 229, 246, 268, 273, 277, 308, 321, 326]}, "(0, ζ, 0)": {"ζ = 0": [0, 0, 0, 91, 115, 117, 138, 145, 165, 177, 189, 206, 217, 252, 254, 263, 271, 279, 307, 316, 340], "ζ = 1/4*": [55, 64, 93, 108, 129, 130, 149, 150, 168, 201, 208, 216, 218, 236, 238, 263, 276, 286, 307, 314, 331], "ζ = 1/2*": [91, 107, 117, 126, 128, 155, 160, 165, 174, 195, 198, 212, 216, 242, 246, 277, 286, 292, 299, 307, 320], "ζ = 3/4*": [77, 81, 104, 104, 121, 136, 145, 147, 175, 205, 221, 222, 236, 245, 249, 261, 269, 278, 294, 306, 315], "ζ = 1": [66, 75, 78, 89, 94, 121, 129, 140, 157, 186, 197, 216, 228, 229, 246, 268, 273, 277, 308, 321, 326]}, "(0, 0, ζ)": {"ζ = 0": [0, 0, 0, 91, 115, 117, 138, 145, 165, 177, 189, 206, 217, 252, 254, 263, 271, 279, 307, 316, 340], "ζ = 1/8*": [11, 25, 33, 93, 113, 120, 139, 145, 168, 173, 189, 209, 219, 247, 254, 264, 271, 272, 302, 320, 339], "ζ = 1/4*": [31, 48, 63, 98, 106, 125, 138, 142, 169, 175, 189, 210, 225, 237, 253, 257, 267, 274, 295, 324, 337], "ζ = 3/8*": [53, 64, 86, 93, 110, 127, 129, 144, 166, 179, 193, 204, 225, 236, 241, 262, 266, 274, 289, 326, 335], "ζ = 1/2": [69, 71, 78, 94, 119, 125, 128, 144, 160, 180, 195, 199, 222, 236, 240, 266, 266, 272, 287, 327, 333]}}, "density_of_states": {"bin_width_cm-1": 20, "percent_of_modes": [0, 1, 2, 4, 6, 8, 10, 7, 7, 4, 8, 9, 8, 9, 6, 8, 4]}, "mean_frequency_cm-1": 198, "mean_frequency_by_element_cm-1": {"Co": 119, "Mn": 180, "S": 227}, "debye_temperature_of_the_mean_frequency_K": 380, "widest_gap_cm-1": 0, "zero_point_energy_meV_per_atom": 36.8, "vibrational_free_energy_meV_per_atom": {"50 K": 36, "100 K": 34, "200 K": 18, "298 K": -8, "600 K": -129, "1000 K": -349}, "vibrational_entropy_J_per_K_mol_atoms": {"50 K": 2.3, "100 K": 8.7, "200 K": 20.8, "298 K": 29.6, "600 K": 46.3, "1000 K": 58.8}, "isochoric_heat_capacity_J_per_K_mol_atoms": {"50 K": 5.2, "100 K": 13.6, "200 K": 20.8, "298 K": 22.9, "600 K": 24.4, "1000 K": 24.7}, "isochoric_specific_heat_at_298_K_J_per_g_K": 0.54, "mean_on_site_force_constant_N_per_m": {"Co": 56, "Mn": 124, "S": 106}, "rms_displacement_along_one_axis_at_298_K_Å": null, "rms_displacement_along_one_axis_at_0_K_Å": null, "rms_displacement_by_axis_at_298_K_Å": null}, "ground_state": {"method": "r²SCAN", "program": "dft", "energy_above_hull_meV_per_atom": 89, "magnetic_order": "ferrimagnetic"}, "notes_on_the_results": {"notes": ["No mode is imaginary at the wavevectors that were calculated. Between them the interpolation dips to 11i cm⁻¹ in a few modes, which is probably its own error.", "The zone's boundary is listed only where a wave doubles the cell. The softest mode there has 40% of its kinetic energy on Mn, 33% on Co and 27% on S, and moves the atoms mostly along b. Co moves furthest.", "The spectrum has no gap wider than 6 cm⁻¹.", "The displacements are unsettled and may be far off, and the sums at 50 to 200 K are less sure than the rest, since they rest on the longest waves, which the interpolation makes too soft.", "The dispersion's lines are in the reciprocal axes of the conventional cell, and run from Γ up to the wave that doubles the primitive cell. A point with * is interpolated, which is least sure for the lowest branches, and can make a real mode imaginary. On a superlattice under 10 Å across, a low mode with * can be off by half or more, as one was in our test of HfVGe. Here the interpolation may well make the lowest modes too soft.", "The remaining notes are on the crystal's structure and ground state.", "Another structure of this formula, one from Alexandria in space group Fd-3m, lies 85 meV per atom below the crystal."]}, "run_times": {"this_property": ["r²SCAN single point, 65 runs (spin-polarised): from 33 s (7 atoms, 840 k-points) to 4.9 min (14 atoms, 420 k-points) on 16 vCPUs, summing to 2.6 h.", "phonopy, phonon spectrum and thermal properties from given force constants (7 atoms): 2 s on 4 vCPUs (Intel Xeon).", "phonopy, phonon density of states from given force constants (7 atoms): 2 s on 4 vCPUs (Intel Xeon).", "phonopy, phonon dispersion from given force constants (7 atoms): 1 s on 4 vCPUs (Intel Xeon).", "Together these used 41 vCPU-hours."]}}